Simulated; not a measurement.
{"formula": "Ga2PbAt6", "space_group": "R3", "property": "electric field gradients and quadrupole couplings", "method": {"name": "r²SCAN+rVV10", "program": "dft", "known_error": "In our tests on 74 crystals, 83 quadrupole couplings of various elements lay typically 10% from the measured ones, and within 25% four times in five, though small ones can be far off."}, "notes": ["The gradients are for atoms at rest. Vzz is the tensor's principal value of largest size. A coupling is the size of eQVzz/h, for the isotope's tabulated quadrupole moment Q (Stone, IAEA, INDC(NDS)-0833, 2021). A site's number counts its element's sites in the structure's order.", "Spin–orbit coupling is left out, which can move the gradients at and beside Pb and At. In our tests it moved some heavy elements' by next to nothing, and Bi's in Bi₂Se₃ by over half.", "We haven't compared a gradient at Pb, At1 and At2 with measurement, so the known error doesn't cover it.", "The remaining notes are on the crystal's structure and ground state.", "Nearly all the compounds of At from which the hull is built are copies of like elements' compounds, so a missing competing phase is likelier than usual.", "Spin–orbit coupling, left out unless a result names it, is strong in At. In our r²SCAN tests it raised four astatides' formation energies by 0.2 eV per At atom, lowered KAtF₄'s by as much, and narrowed the astatides' gaps by up to 0.9 eV.", "The ground state's two gaps alone don't show whether spin–orbit coupling has inverted the bands.", "Without spin–orbit coupling, the gap in r²SCAN+rVV10 of a compound of Pb, Bi or Po can be far wider than the real one, as it is in PbTe and Bi₂Te₃.", "With spin–orbit coupling a gap in r²SCAN+rVV10 is usually too narrow, unless the bands are inverted, so it needn't be nearer the real one than the gap without."], "caution": "Some of these results are doubtful; see the notes after them.", "structure": {"cell": {"a": 7.563, "c": 23.387}, "sites": [["Ga", "3a", 0, 0, 0], ["Ga", "3a", 0, 0, 0.1025], ["Pb", "3a", 0, 0, 0.3837], ["At", "9b", -0.0003, 0.6715, 0.8094], ["At", "9b", 0.0058, 0.3414, 0.2924]], "relaxed_in": "r²SCAN+rVV10", "starting_structure": "a guess, made by putting other elements into another crystal's structure, with its cell estimated from like compounds, by learned potentials and a fit to DFT's volumes"}, "values": {"sites": {"Ga1": {"Vzz_1e21_V_per_m2": -7.75, "asymmetry": 0.0, "Vzz_axis": "along c (towards a neighbouring Ga)", "isotope": "69Ga", "quadrupole_coupling_size_MHz": 32.1, "highest_NQR_line_MHz": 16.0}, "Ga2": {"Vzz_1e21_V_per_m2": -7.72, "asymmetry": 0.0, "Vzz_axis": "along c (towards a neighbouring Ga)", "isotope": "69Ga", "quadrupole_coupling_size_MHz": 31.9, "highest_NQR_line_MHz": 16.0}, "Pb": {"Vzz_1e21_V_per_m2": -3.15, "asymmetry": 0.0}, "At1": {"Vzz_1e21_V_per_m2": 91.3, "asymmetry": 0.86}, "At2": {"Vzz_1e21_V_per_m2": 90.9, "asymmetry": 0.89}}}, "ground_state": {"method": "r²SCAN+rVV10", "program": "dft", "energy_above_hull_meV_per_atom": 0, "magnetic_order": "none"}, "notes_on_the_results": {"notes": ["By Löwdin's projections, Ga1's p orbital along the axis of Vzz holds 0.72 electrons, and the two across it 0.57 each on average; Ga2's p orbital along the axis of Vzz holds 0.72 electrons, and the two across it 0.57 each on average. These counts move charge from anions to cations, so they compare only between sites with like neighbours, and to about 0.03 electron. In our tests an imbalance of under 0.2 electron followed the gradient poorly.", "Where the asymmetry is near 1, Vzz's sign and axis say little."]}, "run_times": {"this_property": ["r²SCAN+rVV10 single point with electric field gradients (9 atoms, 100 k-points): 79 s on 4 vCPUs (Intel Xeon).", "r²SCAN+rVV10 single point (9 atoms, 100 k-points): 1.9 min on 4 vCPUs (Intel Xeon).", "Together these used 13 vCPU-minutes."]}}